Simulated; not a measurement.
{"material": "amorphous La₀.₈Hf₀.₂O₁.₃₇N₀.₁₅ on 4H-SiC", "family": "amorphous insulators on GaN and silicon carbide", "design": {"channel": "4H-SiC", "host": "La", "guest": "Hf", "share": 0.2, "nitrogen": 0.1}, "what": "band alignment of amorphous La₀.₈Hf₀.₂O₁.₃₇N₀.₁₅ on 4H-SiC(0001)", "method": "The line-up is the mean of 4 stacks in r²SCAN, and the insulator's edges are the median of 3 vibrating cells in dielectric-dependent PBE0. All were quenched with the learned potential PET-MAD. The channel's edges are HSE06's, with spin–orbit coupling. The code is our DFT code, but for the channel's lattice and spin–orbit shift and the permittivity, which are VASP's. The interfaces are abrupt, with no interlayer. A stack has a gap if r²SCAN gives it over 0.3 eV at its one k-point. The others are averaged in, and the barriers are unsound if they are the majority. VASP is version 6.6.1, in our patched build r9 for the channel, and its unpatched build for the permittivity. Stacks and cells of the glass are tested by their structures, with limits of our own, and those that fail are left out of the means. A stack fails if no chain of bonds leads through its insulator, if it holds a molecule of N₂, or if it partly crystallised. A cell of the glass fails for either of the last two reasons, and also counts as partly crystallised if neighbouring cations' bond-order vectors q₆ overlap by over 0.5 on average. One with a bond between two anions is also run in r²SCAN on 2×2×2 k-points, and fails unless it has a gap of at least 0.5 eV there. Any that fail several tests are counted under only one. The method's own check against measurements was made without these tests. The optical permittivity is from r²SCAN in VASP.", "check_against_measurements": {"summary": "Barriers for holes were compared with 18 photoemission values from three groups, mostly of simple oxides on GaN. A change of insulator within one group's values was 0.63 eV off, against 1.03 eV for predicting no change, but among the metal oxides alone it was hardly better than predicting no change. Barriers for electrons failed the same check (1.6 eV off, no better than no change), and oxynitrides, the interface's own dipole and the other properties are unchecked.", "properties": {"barrier for holes": {"bar": "missed, with an error in a change of 0.63 eV, where 0.5 was allowed and predicting no change gives 1.03", "least_change_taken_as_resolved": "0.65 eV"}}, "failed": {"barrier for electrons": "an error in a change of 1.63 eV, against a bar of 0.50 and 1.60 for predicting no change"}}, "known_limit": "Against 12 measured cases on GaN and SiC, ten of this method's conduction edges were within about 0.8 eV, as often high as low. MgO's was about 3 eV too low, and that of an oxide of Al and Ti 1.5 eV too high. So a change in the barrier for electrons between insulators was no better than predicting none.", "caveats": ["By our own rule, a cell is partly crystallised if its cations' strongest Bragg peak is over half a perfect crystal's. Glassy ones have 0.15 to 0.4 of it, and some lie between.", "The hybrid's gaps of these glasses can miss those of real films by about 2 eV either way. Silica's is 9.9 eV against a measured 8.9 (Afanas'ev and Stesmans, 2000), and MgO's barriers on GaN are 2.3 eV for holes and 0.1 for electrons, against a measured 1.2 and 2.8 (Supardan and colleagues, 2019)."], "percent_of_stacks_with_a_gap": null, "channel_gap_ev": 3.137, "values": {"electron_barrier_ev": null, "hole_barrier_ev": null, "insulator_gap_ev": 4.335, "density_g_cm3": 6.633, "optical_permittivity": 4.434}, "standard_errors_of_sampling": {"electron_barrier_ev": null, "hole_barrier_ev": null, "insulator_gap_ev": 0.105, "density_g_cm3": 0.099, "optical_permittivity": 0.074}, "tests_of_the_structures": {"stacks": {"calculated": 10, "passed": 4, "partly_crystallised": 6}, "cells_of_the_glass": {"calculated": 6, "passed": 3, "partly_crystallised": 3}}, "definitions": "The barrier for holes is the channel's valence edge less the insulator's, and that for electrons is the insulator's conduction edge less the channel's. By our own rule, the glass's valence edge passes over one filled level for every 20 anions, which in oxides usually puts it 0.2 to 0.7 eV under the highest, and with nitrogen can put it further. Its conduction edge passes over up to as many empty levels that are spread over fewer than ten atoms.", "notes_on_the_results": {"why_null": "Values of percent_of_stacks_with_a_gap, electron_barrier_ev and hole_barrier_ev that aren't known to be sound are left out."}, "run_times": ["r²SCAN and HSE06 on the channel's crystal in our DFT code (8 atoms): 8 s on 16 vCPUs (Intel Xeon).", "melt, quench and vibrations of the glass with PET-MAD, 6 runs (91 atoms): 1,690 to 2,629 s each on 4 vCPUs (AMD EPYC).", "r²SCAN relaxation of the glass in our DFT code, 6 runs (91 atoms): 607 to 926 s each on 16 vCPUs (AMD EPYC, Intel Xeon).", "levels of the glass in our DFT code, once with HSE06 and twice with dielectric-dependent PBE0, 6 runs (91 atoms): 350 to 591 s each on 16 vCPUs (AMD EPYC, Intel Xeon).", "melt and quench of the insulator on the channel with PET-MAD, 10 runs (268 atoms): 697 to 2,381 s each on 16 vCPUs (AMD EPYC, Intel Xeon).", "r²SCAN relaxation of the stack in our DFT code, 10 runs (364 atoms): 300 to 1,022 s each on 16 vCPUs (AMD EPYC)."]}